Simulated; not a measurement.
{"formula": "Cs2CaPuBr6", "space_group": "Fm-3m", "property": "magnetic ground state among collinear orders", "method": {"name": "r²SCAN+U (U = 1 eV on Pu)", "program": "dft", "known_error": "Our tests don't give its error for the magnetic order of a compound of Np or Pu, and it can choose the wrong order, or give one to a crystal that really has none."}, "notes": ["The moments are spins alone, and a site's is that within a sphere whose radius is about 0.4 of its atom's shortest bond.", "The values with spin–orbit coupling rest on a further run, with no atom moved and the spins started along c. All the others leave it out. A small change in an actinide's spin doesn't show that the coupling matters little.", "In our tests, r²SCAN+U put plutonium's dihalides, Pu₂Cl₅ and Pu₂Br₅ 40 to 110 meV per atom below mixtures of the metal and the trihalide. That is doubtful, since a study of the phase diagram of Pu and PuCl₃ found no lower chloride (Los Alamos report LADC-5728).", "The moments on plutonium are the spins alone, without the orbital moment, which opposes the spin and is usually as large or larger. The real moments on plutonium, and their order, may be quite different, or they may vanish. With five 5f electrons plutonium's real moment is about 1 μB at most, and with six it is zero, so a larger spin here doesn't mean a larger real moment.", "The ground state's two gaps alone don't show whether spin–orbit coupling has inverted the bands.", "With spin–orbit coupling a gap in r²SCAN+U is usually too narrow, unless the bands are inverted, so it needn't be nearer the real one than the gap without."], "caution": "Some of these results are doubtful; see the notes after them.", "structure": {"cell": {"a": 11.656}, "sites": [["Cs", "8c", 0.25, 0.25, 0.25], ["Ca", "4a", 0, 0, 0], ["Pu", "4b", 0.5, 0.5, 0.5], ["Br", "24e", 0.2447, 0, 0]], "relaxed_in": "r²SCAN+U (U = 1 eV on Pu)", "starting_structure": "a calculated one from the Alexandria database"}, "values": {"magnetic_order": "ferromagnetic", "kind_of_order_is_decided_in_this_method": false, "net_moment_μB_per_formula_unit": 6.0, "magnetisation_T": 0.18, "site_moments_μB": {"Pu": 5.56}, "with_spin_orbit": {"sizes_of_spin_moments_μB": {"Pu": 5.4}, "net_spin_moment_μB_per_formula_unit": 5.87}, "without_it_on_the_same_k_points": {"sizes_of_spin_moments_μB": {"Pu": 5.56}, "net_spin_moment_μB_per_formula_unit": 6.0}, "list_of_orders": [{"order": "parallel spins", "energy_meV_per_magnetic_atom": 0}, {"order": "spins opposed in 1/3 of the Pu–Pu pairs at 8.23 Å", "energy_meV_per_magnetic_atom": 0.7}, {"order": "spins opposed in all of the Pu–Pu pairs at 8.23 Å", "energy_meV_per_magnetic_atom": 0.7}, {"order": "spins opposed in 2/3 of the Pu–Pu pairs at 8.23 Å", "energy_meV_per_magnetic_atom": 0.9}]}, "ground_state": {"method": "r²SCAN+U", "program": "dft", "energy_above_hull_meV_per_atom": 4}, "notes_on_the_results": {"notes": ["By their coarse meshes of k-points, the list's energies can be several meV off.", "The lowest calculated mixture of competing phases rests on the fitted energy of Pu, with which that metal's compounds can be off by 1 eV for each of its atoms. Alloys and other metal-rich compounds of Pu are left out in r²SCAN+U, and one of them might lower the mixture.", "The magnetic order is undecided, since the lowest states are too close to rank with confidence. One of them has opposed spins and no net moment, and the values are for another. The spins lie 8.2 Å or more apart and hardly couple, so they would be paramagnetic at all but the lowest temperatures.", "This is the lowest state found from four collinear starts. The list's distances and energies, per Pu, are from rougher runs with fewer k-points, on the structure relaxed from parallel spins. With the full k-points, and relaxed only where that promised a gain, the best other state lies 0.7 meV per Pu higher. The gap depends on the order: in r²SCAN+U and on the same k-points, another state, with opposed spins and no net moment, has a gap that is 0.06 eV wider.", "An order of the f orbitals strains the crystal by up to 0.3% and shifts atoms by up to 0.03 Å, which is averaged out in the structure that is given.", "The electrons with a U may settle in several states, and this is the lowest that a search found in this cell. The orbitals with a U have less symmetry than the starting structure, and the atoms were free to follow. A run that starts from free atoms' orbitals, with high parallel spins, ends instead in another insulating state. That lies 3 meV per atom above the lowest state that a search of the orbitals finds, with both on a starting guess that a learned potential had relaxed and DFT hadn't."]}}